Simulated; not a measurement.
{"formula": "Y3In3HfSe8", "space_group": "R-3m", "property": "Seebeck coefficient against doping and temperature", "of": {"carriers": "holes"}, "method": {"name": "Boltzmann equation at a constant relaxation time, on HSE06's bands with spin–orbit coupling, as our own script fitted them to its levels and r²SCAN's", "program": "The DFT code and BoltzTraP2 26.3.1", "known_error": "In our tests on 16 doped crystals with gaps under 1 eV in r²SCAN, it missed 66 measured coefficients by 20 μV/K in the median, and nine in ten by under 70."}, "notes": ["BoltzTraP2 interpolated the bands from 99 k-points that symmetry leaves distinct, and misses further points near the edges by about 1 meV.", "The undoped values hang on the gap, and the coefficient above all on the assumption that electrons and holes have the same relaxation time. At 300 and 600 K they hold only for a perfect crystal, since a real one's defects can outnumber so few carriers. At 300 K the coefficient can be tens of μV/K off, since the sums count no state over 18 kT from the Fermi level.", "Each mass is that of one parabolic band with as many holes and the same conductivity or Seebeck coefficient. Those are of the holes alone, and count the undoped crystal's own among them.", "The values without an axis are for grains of all orientations side by side.", "While one sign of carrier conducts, the coefficient depends on how the relaxation time changes with energy, and not on its length. The second set of values has scattering in proportion to the density of states, which in doped crystals missed measurements by more, nearly always falling short, and sometimes had the wrong sign.", "The highest power factor is sought among the dopings of 10¹⁷ to 10²¹ per cm³ that give the coefficient the carriers' own sign, and leave the Fermi level within 0.5 eV of the gap.", "Doping only moves the Fermi level in the static crystal's bands, which is crude at 10²¹ per cm³. Phonon drag and polarons are left out, and whether the crystal can be so doped or so heated isn't calculated."], "caution": "Some of these results are doubtful; see the notes after them.", "values": {"net_doping_per_cm3": [1e+18, 1e+19, 1e+20, 1e+21], "seebeck_coefficient_microvolt_per_K": {"300 K": [323, 144, 40, null], "600 K": [411, 224, 78, null], "900 K": [287, 272, 112, null]}, "seebeck_coefficient_with_scattering_by_density_of_states_microvolt_per_K": {"300 K": [273, 103, 18, null], "600 K": [360, 173, 40, null], "900 K": [345, 218, 63, null]}, "seebeck_coefficient_by_axis_microvolt_per_K": {"a": {"300 K": [325, 145, 42, null], "600 K": [408, 227, 82, null], "900 K": [134, 270, 117, null]}, "c": {"300 K": [322, 143, 39, null], "600 K": [412, 222, 76, null], "900 K": [421, 273, 109, null]}}, "conductivity_over_relaxation_time_1e18_per_ohm_m_s": {"300 K": [0.12, 1.2, 9.7, null], "600 K": [0.11, 1.1, 9.5, null], "900 K": [0.2, 1.0, 9.1, null]}, "conductivity_over_relaxation_time_by_axis_1e18_per_ohm_m_s": {"a": {"300 K": [0.068, 0.66, 5.8, null], "600 K": [0.065, 0.63, 5.7, null], "900 K": [0.14, 0.62, 5.5, null]}, "c": {"300 K": [0.23, 2.2, 18, null], "600 K": [0.21, 2.0, 17, null], "900 K": [0.32, 1.9, 16, null]}}, "undoped_seebeck_coefficient_microvolt_per_K": {"300 K": 417, "600 K": 231, "900 K": 172}, "undoped_seebeck_coefficient_with_scattering_by_density_of_states_microvolt_per_K": {"300 K": 939, "600 K": 499, "900 K": 349}, "undoped_seebeck_coefficient_by_axis_microvolt_per_K": {"a": {"300 K": -126, "600 K": -80, "900 K": -56}, "c": {"300 K": 1086, "600 K": 613, "900 K": 454}}, "undoped_conductivity_over_relaxation_time_1e18_per_ohm_m_s": {"300 K": 1.4e-05, "600 K": 0.013, "900 K": 0.15}, "undoped_conductivity_over_relaxation_time_by_axis_1e18_per_ohm_m_s": {"a": {"300 K": 1.2e-05, "600 K": 0.01, "900 K": 0.13}, "c": {"300 K": 1.9e-05, "600 K": 0.017, "900 K": 0.2}}, "undoped_carriers_of_each_sign_per_cm3": {"300 K": 82000000000000.0, "600 K": 8e+16, "900 K": 1e+18}, "fermi_level_below_the_valence_band_top_eV": {"300 K": [-0.03, 0.05, 0.26, null], "600 K": [-0.12, 0.01, 0.25, null], "900 K": [-0.19, -0.04, 0.23, null]}, "conductivity_mass_in_electron_masses": {"300 K": [0.23, 0.24, 0.29, null], "600 K": [0.25, 0.26, 0.3, null], "900 K": [0.27, 0.27, 0.31, null]}, "seebeck_mass_in_electron_masses": {"300 K": [0.26, 0.27, 0.29, null], "600 K": [0.27, 0.27, 0.29, null], "900 K": [0.28, 0.28, 0.3, null]}, "highest_power_factor_over_relaxation_time_1e10_W_per_m_K2_s": {"300 K": 2.4, "600 K": 6.6, "900 K": 12}, "doping_at_that_power_factor_per_cm3": {"300 K": 1e+19, "600 K": 3e+19, "900 K": 7e+19}, "seebeck_coefficient_at_that_power_factor_microvolt_per_K": {"300 K": 136, "600 K": 136, "900 K": 137}, "gap_of_these_bands_eV": 0.6}, "structure": {"cell": {"a": 8.061, "c": 23.005}, "sites": [["Y", "9d", 0.5, 0, 0.5], ["In", "9e", 0.5, 0, 0], ["Hf", "3b", 0, 0, 0.5], ["Se", "6c", 0, 0, 0.2371], ["Se", "18h", 0.1578, 0.8422, 0.5682]], "relaxed_in": "r²SCAN+rVV10", "starting_structure": "a calculated one from the Alexandria database"}, "ground_state": {"method": "r²SCAN+rVV10", "program": "dft", "energy_above_hull_meV_per_atom": 38, "magnetic_order": "none"}, "notes_on_the_results": {"notes": ["The bands are r²SCAN's, corrected by a fit to HSE06's own levels at 34 k-points. Near the edges the fit misses a point that is left out of it by about 2 meV, on average.", "The bands have a gap of 0.60 eV, against a gap of 0.32 eV in r²SCAN with spin–orbit coupling. HSE06 was made self-consistent on a thin k-mesh, which can widen a narrow gap by about 0.05 eV.", "Within 0.3 eV of their top, the valence bands have maxima at the zone-boundary point k = (0, 0, 1.5) (one valley). Here k is in the reciprocal axes of the conventional cell. Valleys with a barrier of under 15 meV between them count as one.", "The undoped crystal's own electrons and holes change the coefficient by 10 μV/K or more up to 10¹⁸ per cm³ at 900 K, and the second set's often at heavier doping and lower temperature too. Those values hang on the gap, and on giving electrons and holes the same relaxation time.", "A null Seebeck coefficient at one doping is where the Fermi level would lie over 0.5 eV beyond the gap, which wasn't calculated.", "The remaining notes are on the crystal's structure and ground state.", "In r²SCAN+rVV10, a gap as narrow as this crystal's is often half the real one, or less."]}, "run_times": {"this_property": ["r²SCAN single point, 2 runs (15 atoms): 9 s (25 k-points) and 16 s (108 k-points) on 4 vCPUs (AMD EPYC).", "r²SCAN single point with band energies (15 atoms, 4×4×4 k-mesh, bands at 52 k-points): 16 s on 16 vCPUs (AMD EPYC).", "r²SCAN single point with band energies (15 atoms, 4×4×4 k-mesh, bands at 22 k-points): 30 s on 4 vCPUs (AMD EPYC).", "r²SCAN+SOC single point with band energies, 8 runs (15 atoms, 4×4×4 k-mesh): from 16 s (bands at 4 k-points) to 78 s (bands at 12 k-points) on 16 vCPUs, summing to 6.1 min.", "Gaussian-process model of a hybrid's correction to the bands, 3 runs: 1 s each on 4 vCPUs (Intel Xeon), summing to 3 s.", "HSE06+SOC single point with band energies, 4 runs (15 atoms, 2×2×2 k-mesh, light settings): from 4.0 min (bands at 6 k-points) to 6.7 min (bands at 9 k-points) on 32 vCPUs (Intel Xeon), summing to 22 min.", "BoltzTraP2, band interpolation and Boltzmann transport (15 atoms, 8 bands, 99 irreducible k-points): 5 s on 4 vCPUs (Intel Xeon).", "BoltzTraP2, band interpolation and search for valleys (15 atoms, 8 bands, 99 irreducible k-points): 4 s on 4 vCPUs (Intel Xeon).", "Together these used 13 vCPU-hours."]}}